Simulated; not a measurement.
{"formula": "Sc6ZrSe8", "space_group": "Fm-3m", "property": "electric field gradients and quadrupole couplings", "method": {"name": "r²SCAN", "program": "dft", "known_error": "In our tests on 74 crystals, none a known magnet or with a U, 83 quadrupole couplings lay typically 10% from the measured ones, but small ones can be far off, and in four salts with nearly degenerate d orbitals Fe's Mössbauer splittings were mostly 1.6 to 3 times too large."}, "notes": ["The gradients are for atoms at rest. Vzz is the tensor's principal value of largest size. A coupling is the size of eQVzz/h, for the isotope's tabulated quadrupole moment Q (Stone, IAEA, INDC(NDS)-0833, 2021). A site's number counts its element's sites in the structure's order.", "The gradients are those of the magnetic state, whose order, uneven filling of the orbitals or slight distortion can give a site a gradient or an asymmetry that the structure's symmetry forbids. Where it makes a site's atoms differ, the largest is given. An NQR line leaves out the hyperfine field of that order, which would split it."], "caution": "Some of these results are doubtful; see the notes after them.", "values": {"sites": {"Sc": {"Vzz_1e21_V_per_m2": -0.76, "asymmetry": 0.33, "Vzz_axis": "along ⟨110⟩", "isotope": "45Sc", "quadrupole_coupling_size_MHz": 4.03, "highest_NQR_line_MHz": 0.855}, "Zr": {"Vzz_1e21_V_per_m2": null}, "Se1": {"Vzz_1e21_V_per_m2": null}, "Se2": {"Vzz_1e21_V_per_m2": -1.94, "asymmetry": 0.0}}}, "structure": {"cell": {"a": 10.856}, "sites": [["Sc", "24d", 0, 0.25, 0.25], ["Zr", "4a", 0, 0, 0], ["Se", "8c", 0.25, 0.25, 0.25], ["Se", "24e", 0.2549, 0, 0]], "relaxed_in": "r²SCAN", "starting_structure": "a calculated one from the Alexandria database"}, "ground_state": {"method": "r²SCAN", "program": "dft", "energy_above_hull_meV_per_atom": 47, "magnetic_order": "antiferromagnetic"}, "notes_on_the_results": {"notes": ["In 10²¹ V/m², Vzz comes out as −0.18 (asymmetry 0.00) at Zr and −0.03 (asymmetry 0.00) at Se1. That isn't given as a value, since it changes much with the k-points.", "At Sc, a coarser mesh of k-points changes the gradient by 6%.", "At Se2, a coarser mesh of k-points may change the gradient by up to a quarter, or by 0.04 × 10²¹ V/m² where it is small.", "The remaining notes are on the crystal's structure and ground state.", "Only some starts reach its moments, and DFT often gives such a metal moments that the real one lacks, so this one's may not be real."]}, "run_times": {"this_property": ["r²SCAN single point with electric field gradients, 2 runs (30 atoms, spin-polarised): 1.8 min (96 k-points) and 1.9 min (150 k-points) on 16 vCPUs (Intel Xeon)."]}}